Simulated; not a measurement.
{"formula": "FeGeF4", "space_group": "Pmn2_1", "property": "magnetic ground state among collinear orders", "method": {"name": "r²SCAN+U (U = 2.5 eV on Fe)", "program": "dft", "known_error": "On oxides and halides with a U in our tests, it told rightly whether a magnet has a net moment or is an antiferromagnet in 158 of 184, missed measured ordered moments by 0.3 μB on average, and gave an order to 10 of 11 that really have none. Its competing phases and elements may have used any of our builds. Put on one zero, their energies agreed within 0.13 meV per atom in nine of ten, but about one magnetic run in fifty ended in another state."}, "notes": ["The moments are spins alone, and a site's is that within a sphere whose radius is about 0.4 of its atom's shortest bond.", "A label such as F1 counts that element's sites, in the structure's order.", "In our tests on five chlorides and bromides, the gap in r²SCAN with a U was up to 1.5 eV too narrow. We have tested no fluoride, whose gap may be several eV too narrow."], "caution": "Some of these results are doubtful; see the notes after them.", "values": {"magnetic_order": "antiferromagnetic", "kind_of_order_is_decided_in_this_method": true, "net_moment_μB_per_formula_unit": 0.0, "site_moments_μB": {"Fe": [3.37, -3.37], "F1": [0.05, -0.05], "F2": [0.04, -0.04]}, "list_of_orders": [{"order": "the ground state's order (spins opposed in all of the Fe–Fe pairs at 4.01 Å, none at 5.38 Å and none at 5.48 Å)", "energy_meV_per_magnetic_atom": -3.2}, {"order": "spins opposed in all of the Fe–Fe pairs at 4.01 Å, none at 5.38 Å and all at 5.48 Å", "energy_meV_per_magnetic_atom": -3.0}, {"order": "spins opposed in half of the Fe–Fe pairs at 4.01 Å, all at 5.38 Å and none at 5.48 Å", "energy_meV_per_magnetic_atom": -1.9}, {"order": "spins opposed in half of the Fe–Fe pairs at 4.01 Å, all at 5.38 Å and all at 5.48 Å", "energy_meV_per_magnetic_atom": -1.8}, {"order": "parallel spins", "energy_meV_per_magnetic_atom": 0}]}, "structure": {"cell": {"a": 5.884, "b": 5.479, "c": 5.377}, "sites": [["Fe", "2a", 0, 0.0397, 0], ["Ge", "2a", 0, 0.5914, 0.425], ["F", "2a", 0, 0.3805, 0.0839], ["F", "2a", 0, 0.8063, 0.7304], ["F", "4b", 0.2058, 0.8223, 0.2617]], "relaxed_in": "r²SCAN+U (U = 2.5 eV on Fe)", "starting_structure": "a calculated one from the Alexandria database"}, "ground_state": {"method": "r²SCAN+U", "program": "dft", "energy_above_hull_meV_per_atom": 142}, "notes_on_the_results": {"notes": ["By their coarse meshes of k-points, the list's energies can be several meV off.", "Another structure of this formula, one from Alexandria in space group C2/c, lies 18 meV per atom below the crystal.", "Spins are opposed in all of the Fe–Fe pairs at 4.01 Å and in none at 5.38 Å. The spins form alternating (100) layers, 2.9 Å apart.", "This is the lowest state found from 11 collinear starts. The list's distances and energies, per Fe, are from rougher runs with fewer k-points, on the structure relaxed from parallel spins. With the full k-points, and relaxed only where that promised a gain, this state lies 3.2 meV per Fe below parallel spins. Relaxing this order promised next to no gain, so its structure is the one to which the parallel start relaxed. The list leaves out further states, from −1.8 up.", "The electrons with a U may settle in several states, and this is the lowest that a search found in this cell."]}}